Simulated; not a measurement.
{"material": "amorphous B₀.₈Mg₀.₂O₁.₄ on 4H-SiC", "family": "amorphous insulators on GaN and silicon carbide", "design": {"channel": "4H-SiC", "host": "B", "guest": "Mg", "share": 0.2, "nitrogen": 0}, "what": "one cell of amorphous B₀.₈Mg₀.₂O₁.₄", "formula": "Mg11B44O77", "method": "Quenched from the melt with the learned potential PET-MAD, which also gave the vibrations, and relaxed with its cell in r²SCAN (our DFT code). The gap with vibrations is from one snapshot, so its difference from the gap at rest is noisy. A gap is at Γ. It passes over one filled level for every 20 anions, and up to as many empty ones that are spread over fewer than ten atoms. The optical permittivity is from r²SCAN in VASP.", "check_against_measurements": {"summary": "Barriers for holes were compared with 18 photoemission values from three groups, mostly of simple oxides on GaN. A change of insulator within one group's values was 0.63 eV off, against 1.03 eV for predicting no change, but among the metal oxides alone it was hardly better than predicting no change. Barriers for electrons failed the same check (1.6 eV off, no better than no change), and oxynitrides, the interface's own dipole and the other properties are unchecked.", "properties": {"barrier for holes": {"bar": "missed, with an error in a change of 0.63 eV, where 0.5 was allowed and predicting no change gives 1.03", "least_change_taken_as_resolved": "0.65 eV"}}, "failed": {"barrier for electrons": "an error in a change of 1.63 eV, against a bar of 0.50 and 1.60 for predicting no change"}}, "caveats": ["The hybrid's gaps of these glasses can miss those of real films by about 2 eV either way. Silica's is 9.9 eV against a measured 8.9 (Afanas'ev and Stesmans, 2000), and MgO's barriers on GaN are 2.3 eV for holes and 0.1 for electrons, against a measured 1.2 and 2.8 (Supardan and colleagues, 2019)."], "caution": "Some of these results are doubtful; see the notes after them.", "quench_ps": 14.4, "partly_crystallised": false, "density_g_cm3": 1.779, "optical_permittivity_zz": 2.043, "gap_ev": {"r2scan": 5.468, "hse06": 6.51, "dielectric_dependent_pbe0": 9.599, "dielectric_dependent_pbe0_with_vibrations": 9.38}, "cations": {"B": {"anions_around": 3.0, "median_bond_angstrom": 1.369}, "Mg": {"anions_around": 4.818, "median_bond_angstrom": 2.021}}, "largest_force_left_ev_angstrom": 0.054, "structure_from_learned_potential": {"lattice_angstrom": [[12.33, 0.0, 0.0], [0.0, 12.33, 0.0], [0.0, 0.0, 12.33]], "sites_fractional": [["B", 0.0785, 0.3092, 0.0271], ["B", 0.0853, 0.2779, 0.7574], ["O", 0.2087, 0.4759, 0.2844], ["O", 0.6368, 0.4691, 0.307], ["O", 0.8291, 0.8588, 0.1239], ["O", 0.659, 0.5393, 0.927], ["Mg", 0.1957, 0.9083, 0.6368], ["B", 0.7313, 0.5582, 0.7162], ["B", 0.6949, 0.4349, 0.9234], ["O", 0.3423, 0.5579, 0.3926], ["O", 0.5364, 0.6013, 0.1235], ["B", 0.4439, 0.002, 0.8368], ["O", 0.6381, 0.9494, 0.0887], ["Mg", 0.0183, 0.8252, 0.4993], ["O", 0.1456, 0.0094, 0.8679], ["O", 0.4555, 0.9317, 0.1613], ["B", 0.6191, 0.4875, 0.4134], ["O", 0.0341, 0.8772, 0.6474], ["B", 0.5498, 0.8917, 0.1057], ["O", 0.5593, 0.782, 0.075], ["O", 0.7646, 0.4571, 0.6724], ["O", 0.4698, 0.8948, 0.8338], ["O", 0.636, 0.5913, 0.6746], ["B", 0.6403, 0.9389, 0.3826], ["O", 0.2493, 0.9071, 0.0722], ["O", 0.1936, 0.7247, 0.0802], ["O", 0.992, 0.672, 0.5169], ["Mg", 0.7615, 0.9972, 0.1832], ["B", 0.2483, 0.3713, 0.2599], ["O", 0.1669, 0.2995, 0.2324], ["O", 0.9779, 0.3269, 0.0681], ["Mg", 0.284, 0.4934, 0.5357], ["B", 0.5957, 0.2391, 0.5699], ["O", 0.7897, 0.6088, 0.7949], ["O", 0.0145, 0.8496, 0.1754], ["B", 0.0827, 0.922, 0.8873], ["Mg", 0.7201, 0.8021, 0.0249], ["B", 0.5164, 0.8462, 0.7461], ["B", 0.146, 0.079, 0.776], ["Mg", 0.4309, 0.2191, 0.2224], ["O", 0.8072, 0.4464, 0.9056], ["O", 0.4696, 0.7036, 0.3803], ["B", 0.5893, 0.6912, 0.6617], ["B", 0.5586, 0.8471, 0.5524], ["O", 0.4504, 0.8498, 0.5065], ["B", 0.7659, 0.1455, 0.7477], ["B", 0.3367, 0.4852, 0.9907], ["B", 0.2051, 0.3762, 0.8808], ["O", 0.5554, 0.8991, 0.3178], ["B", 0.0609, 0.597, 0.5214], ["O", 0.2908, 0.6409, 0.2241], ["Mg", 0.6561, 0.158, 0.3306], ["O", 0.3822, 0.7135, 0.0773], ["O", 0.4191, 0.0468, 0.9359], ["B", 0.2789, 0.5582, 0.2955], ["O", 0.1425, 0.2246, 0.0599], ["O", 0.8537, 0.8474, 0.7106], ["O", 0.1329, 0.5258, 0.526], ["O", 0.6348, 0.3451, 0.9217], ["O", 0.7272, 0.8408, 0.8715], ["O", 0.7698, 0.1588, 0.2039], ["B", 0.5027, 0.9797, 0.2589], ["O", 0.1825, 0.8563, 0.4867], ["B", 0.7649, 0.2335, 0.1247], ["B", 0.9193, 0.8, 0.1457], ["Mg", 0.8676, 0.3713, 0.776], ["B", 0.8929, 0.3918, 0.098], ["B", 0.1927, 0.216, 0.1624], ["O", 0.9815, 0.879, 0.363], ["O", 0.6276, 0.3358, 0.6139], ["Mg", 0.617, 0.043, 0.5975], ["B", 0.4882, 0.6942, 0.0907], ["O", 0.1074, 0.8397, 0.9551], ["O", 0.5652, 0.1711, 0.9153], ["O", 0.7162, 0.0011, 0.3382], ["O", 0.009, 0.3434, 0.7281], ["O", 0.1131, 0.3719, 0.9404], ["O", 0.5638, 0.4113, 0.1381], ["B", 0.312, 0.7039, 0.6578], ["O", 0.0839, 0.1725, 0.7872], ["O", 0.8001, 0.2313, 0.7886], ["O", 0.4494, 0.1659, 0.0747], ["Mg", 0.3275, 0.0429, 0.0765], ["B", 0.2988, 0.3132, 0.7038], ["B", 0.8792, 0.6074, 0.077], ["Mg", 0.2998, 0.8154, 0.1948], ["O", 0.9013, 0.5026, 0.1018], ["O", 0.8006, 0.3407, 0.1334], ["O", 0.2999, 0.4216, 0.9051], ["O", 0.7151, 0.202, 0.0286], ["B", 0.2793, 0.6485, 0.1007], ["O", 0.501, 0.0828, 0.2857], ["O", 0.5138, 0.1823, 0.6258], ["B", 0.5942, 0.3866, 0.2432], ["O", 0.6342, 0.9202, 0.4926], ["B", 0.7901, 0.8435, 0.7936], ["O", 0.5327, 0.7365, 0.7473], ["O", 0.4441, 0.4755, 0.0089], ["B", 0.1853, 0.8269, 0.034], ["O", 0.3087, 0.3658, 0.6147], ["O", 0.5223, 0.5305, 0.4479], ["O", 0.2658, 0.1391, 0.1832], ["O", 0.6032, 0.7413, 0.5663], ["B", 0.4474, 0.5992, 0.4048], ["O", 0.645, 0.1784, 0.4949], ["B", 0.7725, 0.5705, 0.9043], ["O", 0.3538, 0.3506, 0.2579], ["B", 0.6938, 0.4196, 0.5879], ["B", 0.5146, 0.4968, 0.0912], ["O", 0.332, 0.8371, 0.357], ["O", 0.6984, 0.465, 0.489], ["B", 0.4408, 0.1671, 0.7098], ["O", 0.1998, 0.0525, 0.6879], ["O", 0.1993, 0.329, 0.7754], ["O", 0.3454, 0.6187, 0.6134], ["O", 0.2677, 0.5499, 0.0448], ["O", 0.5515, 0.9044, 0.6582], ["O", 0.4479, 0.0629, 0.7461], ["O", 0.8165, 0.6403, 0.9877], ["O", 0.9206, 0.6878, 0.1404], ["O", 0.365, 0.2354, 0.7485], ["B", 0.047, 0.8639, 0.2807], ["B", 0.422, 0.7986, 0.4155], ["O", 0.7286, 0.0603, 0.7062], ["B", 0.2223, 0.8541, 0.3873], ["B", 0.6419, 0.2414, 0.9574], ["O", 0.1635, 0.8576, 0.2919], ["O", 0.5793, 0.2852, 0.2774], ["B", 0.4822, 0.1346, 0.9788], ["O", 0.2768, 0.7892, 0.7009], ["B", 0.9649, 0.8799, 0.729], ["O", 0.9834, 0.9091, 0.8332]]}, "structure_after_r2scan": {"lattice_angstrom": [[12.175, 0.18, 0.248], [0.18, 12.049, 0.072], [0.248, 0.072, 12.572]], "sites_fractional": [["B", 0.0908, 0.2924, 0.0289], ["B", 0.0983, 0.2965, 0.7471], ["O", 0.197, 0.4965, 0.2765], ["O", 0.6331, 0.4644, 0.3153], ["O", 0.8347, 0.8471, 0.1214], ["O", 0.6615, 0.5279, 0.9417], ["Mg", 0.216, 0.9161, 0.6193], ["B", 0.719, 0.5511, 0.7222], ["B", 0.7008, 0.4214, 0.9342], ["O", 0.3267, 0.577, 0.3845], ["O", 0.53, 0.598, 0.1263], ["B", 0.4436, 0.0168, 0.8448], ["O", 0.6447, 0.9438, 0.0937], ["Mg", 0.0278, 0.8247, 0.5057], ["O", 0.1608, 0.0296, 0.8581], ["O", 0.4608, 0.9183, 0.1659], ["B", 0.6056, 0.49, 0.4175], ["O", 0.0494, 0.8984, 0.6417], ["B", 0.556, 0.885, 0.1056], ["O", 0.5667, 0.7767, 0.065], ["O", 0.7587, 0.4544, 0.6683], ["O", 0.4502, 0.9047, 0.8389], ["O", 0.6163, 0.5818, 0.6969], ["B", 0.6247, 0.9252, 0.3917], ["O", 0.2429, 0.9307, 0.0721], ["O", 0.1948, 0.7421, 0.0687], ["O", 0.0056, 0.6709, 0.544], ["Mg", 0.7637, 0.9834, 0.1877], ["B", 0.2374, 0.3882, 0.2594], ["O", 0.157, 0.3168, 0.2275], ["O", 0.9865, 0.3022, 0.0684], ["Mg", 0.285, 0.4868, 0.5226], ["B", 0.5963, 0.2312, 0.561], ["O", 0.7805, 0.5994, 0.7962], ["O", 0.0155, 0.8373, 0.1827], ["B", 0.0902, 0.947, 0.881], ["Mg", 0.7306, 0.7971, 0.0199], ["B", 0.4892, 0.8476, 0.7511], ["B", 0.1717, 0.0904, 0.7606], ["Mg", 0.4223, 0.2222, 0.2287], ["O", 0.8119, 0.4329, 0.9023], ["O", 0.4736, 0.7067, 0.364], ["B", 0.5673, 0.6834, 0.6777], ["B", 0.534, 0.8364, 0.5573], ["O", 0.4341, 0.8394, 0.5028], ["B", 0.7663, 0.136, 0.7349], ["B", 0.3391, 0.4875, 0.9945], ["B", 0.2146, 0.3792, 0.8811], ["O", 0.5295, 0.8925, 0.337], ["B", 0.0645, 0.5845, 0.5307], ["O", 0.2884, 0.6584, 0.2144], ["Mg", 0.6499, 0.1478, 0.3315], ["O", 0.385, 0.7212, 0.0643], ["O", 0.4065, 0.0657, 0.9378], ["B", 0.2695, 0.5776, 0.2877], ["O", 0.1612, 0.2108, 0.0702], ["O", 0.872, 0.8555, 0.7128], ["O", 0.1271, 0.5013, 0.5169], ["O", 0.643, 0.3287, 0.9399], ["O", 0.7378, 0.8435, 0.8703], ["O", 0.7706, 0.1476, 0.2126], ["B", 0.4926, 0.9732, 0.2589], ["O", 0.1886, 0.8588, 0.4783], ["B", 0.7759, 0.2201, 0.1307], ["B", 0.927, 0.787, 0.143], ["Mg", 0.8668, 0.3662, 0.7655], ["B", 0.9015, 0.3761, 0.0951], ["B", 0.1936, 0.2207, 0.1799], ["O", 0.9794, 0.8604, 0.369], ["O", 0.6355, 0.3247, 0.6052], ["Mg", 0.6028, 0.0329, 0.6021], ["B", 0.4896, 0.6934, 0.0834], ["O", 0.1039, 0.8687, 0.9571], ["O", 0.5783, 0.1505, 0.9457], ["O", 0.7, 0.9801, 0.3361], ["O", 0.0169, 0.364, 0.7286], ["O", 0.125, 0.3545, 0.9429], ["O", 0.5633, 0.4056, 0.1495], ["B", 0.302, 0.6986, 0.6559], ["O", 0.1046, 0.1853, 0.7565], ["O", 0.8093, 0.219, 0.7722], ["O", 0.4265, 0.1861, 0.0745], ["Mg", 0.2882, 0.0831, 0.0633], ["B", 0.308, 0.3214, 0.7013], ["B", 0.8896, 0.5958, 0.0654], ["Mg", 0.3024, 0.8338, 0.1856], ["O", 0.9127, 0.4875, 0.0878], ["O", 0.8079, 0.3296, 0.1366], ["O", 0.3055, 0.4281, 0.9074], ["O", 0.7411, 0.1833, 0.0331], ["B", 0.2797, 0.6624, 0.0926], ["O", 0.4979, 0.0784, 0.2775], ["O", 0.5042, 0.1851, 0.614], ["B", 0.5882, 0.3833, 0.2541], ["O", 0.6208, 0.9057, 0.499], ["B", 0.8038, 0.8497, 0.7936], ["O", 0.5099, 0.7359, 0.7607], ["O", 0.4441, 0.4649, 0.0196], ["B", 0.1831, 0.8494, 0.0316], ["O", 0.3174, 0.3589, 0.606], ["O", 0.5005, 0.5283, 0.4439], ["O", 0.2638, 0.1426, 0.2118], ["O", 0.5803, 0.7286, 0.5802], ["B", 0.4364, 0.608, 0.395], ["O", 0.6451, 0.1631, 0.4899], ["B", 0.7731, 0.5598, 0.9051], ["O", 0.3428, 0.3604, 0.2657], ["B", 0.6892, 0.4197, 0.586], ["B", 0.512, 0.4906, 0.0989], ["O", 0.3373, 0.855, 0.3425], ["O", 0.6818, 0.4794, 0.4957], ["B", 0.4508, 0.1767, 0.7123], ["O", 0.2385, 0.0556, 0.6825], ["O", 0.2082, 0.3494, 0.7721], ["O", 0.327, 0.6074, 0.6137], ["O", 0.2677, 0.559, 0.0432], ["O", 0.5161, 0.9011, 0.6571], ["O", 0.4825, 0.0804, 0.7617], ["O", 0.8232, 0.6308, 0.9816], ["O", 0.9351, 0.6738, 0.1255], ["O", 0.3745, 0.2473, 0.7559], ["B", 0.0463, 0.8539, 0.2848], ["B", 0.4356, 0.8158, 0.3949], ["O", 0.7221, 0.053, 0.6974], ["B", 0.2271, 0.8604, 0.3783], ["B", 0.657, 0.2222, 0.9744], ["O", 0.1635, 0.862, 0.289], ["O", 0.568, 0.2815, 0.2912], ["B", 0.4748, 0.1423, 0.9892], ["O", 0.2764, 0.7904, 0.6981], ["B", 0.9802, 0.8996, 0.7248], ["O", 0.9947, 0.9368, 0.8242]]}, "notes_on_the_results": {"known_limit": "Against 12 measured cases on GaN and SiC, ten of this method's conduction edges were within about 0.8 eV, as often high as low. MgO's was about 3 eV too low, and that of an oxide of Al and Ti 1.5 eV too high. So a change in the barrier for electrons between insulators was no better than predicting none. "}, "run_times": ["r²SCAN and HSE06 on the channel's crystal in our DFT code (8 atoms): 8 s on 16 vCPUs (Intel Xeon).", "melt, quench and vibrations of the glass with PET-MAD, 6 runs (132 atoms): 3,527 to 3,620 s each on 4 vCPUs (AMD EPYC).", "r²SCAN relaxation of the glass in our DFT code, 6 runs (132 atoms): 134 to 739 s each on 16 vCPUs (AMD EPYC, Intel Xeon).", "levels of the glass in our DFT code, once with HSE06 and twice with dielectric-dependent PBE0, 6 runs (132 atoms): 233 to 580 s each on 16 vCPUs (AMD EPYC, Intel Xeon).", "melt and quench of the insulator on the channel with PET-MAD, 10 runs (300 atoms): 904 to 1,812 s each on 16 vCPUs (AMD EPYC, Intel Xeon).", "r²SCAN relaxation of the stack in our DFT code, 10 runs (396 atoms): 189 to 757 s each on 16 vCPUs (AMD EPYC, Intel Xeon)."]}